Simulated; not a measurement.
{"formula": "NaCo2(SeO4)2(OH)·H2O", "space_group": "Cm", "property": "refractive index and optical absorption", "method": {"name": "r²SCAN+U by independent particles, moved to HSE06's gap, without excitons, local fields, phonons or spin–orbit coupling", "program": "dft", "known_error": "We have no test on magnets, and in our tests on 54 other crystals with direct gaps over 1.2 eV, it missed the refractive index measured below the gap by 3% on average."}, "notes": ["In a magnet one shift for all transitions is crude, and those within an ion's own shell, which colour many such crystals, are missing.", "The onsets share the error of HSE06's gap. In our tests on 44 magnetic insulators of 3d metals, HSE06 missed the measured gap, mostly an edge of absorption, by 0.7 eV on average, and was usually too wide.", "The remaining notes are on the crystal's structure and ground state.", "In our tests on oxides, the gap in r²SCAN with a U missed measured ones by 0.5 eV on average, and was about as often too wide as too narrow.", "r²SCAN+U can choose the wrong magnetic order, or give one to a crystal that really has none."], "values": {"refractive_index_at_long_wavelengths": 1.76, "electronic_permittivity": 3.09, "refractive_index_at_589_nm": 1.78, "refractive_index_at_589_nm_by_polarisation": {"at 27° from c": 1.76, "along b": 1.77, "at 52° from a": 1.82}, "birefringence_at_long_wavelengths": 0.055, "birefringence_at_589_nm": 0.058, "abbe_number": 43, "onset_of_direct_absorption_at_1_per_μm_eV": 4.78, "onset_above_band_gap_eV": 0.7, "onset_of_direct_absorption_at_10_per_μm_eV": 5.87, "direct_absorption_at_589_nm_per_μm": 0, "efficiency_of_an_ideal_solar_cell_0.5_μm_thick_by_direct_absorption_percent": 0.0}, "structure": {"cell": {"a": 8.902, "b": 6.393, "c": 7.54, "beta": 114.96}, "sites": [["Na", "2a", -0.0005, 0, -0.0016], ["Co", "4b", 0.2475, 0.2471, 0.5017], ["H", "2a", 0.1824, 0, 0.7195], ["H", "2a", 0.8096, 0, 0.2727], ["H", "2a", 0.9807, 0, 0.4855], ["Se", "2a", 0.4112, 0, 0.2041], ["Se", "2a", 0.5885, 0, 0.7957], ["O", "2a", 0.149, 0, 0.5788], ["O", "2a", 0.2651, 0, 0.9845], ["O", "2a", 0.3178, 0, 0.3568], ["O", "2a", 0.6852, 0, 0.6461], ["O", "2a", 0.734, 0, 0.0163], ["O", "2a", 0.8462, 0, 0.4149], ["O", "4b", 0.028, 0.2877, 0.2472], ["O", "4b", 0.4725, 0.2127, 0.7512]], "relaxed_in": "r²SCAN+U (U = 2.3 eV on Co)", "starting_structure": "a calculated one from the Materials Project"}, "ground_state": {"method": "r²SCAN+U", "program": "dft", "energy_above_hull_meV_per_atom": 0, "magnetic_order": "antiferromagnetic"}, "notes_on_the_results": {"notes": ["Every transition is moved up by 1.04 eV, which makes the least direct gap 4.07 eV, as in HSE06. That is also its band gap.", "The transition across r²SCAN+U's least direct gap is forbidden or nearly so: its Kane energy 2|p|²/m is under 0.01 eV. The first transition at that point whose mean Kane energy is 1 eV or more lies 1.63 eV higher.", "Direct absorption that is under 1 per μm, but can still matter in a thick piece, begins at the least direct gap of 4.07 eV.", "Some polarisation reaches 1 per μm at 4.75 eV, and at 5.04 eV all of them do, a spread of 0.29 eV. The first polarisation lies at 11° from a and the last along c, 74° apart. In between, the strongest absorption falls back to 1.8 per μm, at 4.95 eV.", "Up to 11 eV, the mean ε₂, smoothed by 0.1 eV, has peaks of 2.3 at 7.3 eV and 3.2 at 10.2 eV."]}, "run_times": {"this_property": ["HSE06 single point with band energies (36 atoms, 18 k-points, bands at 4 k-points, spin-polarised): 82 s on 16 vCPUs (Intel Xeon 6975P-C).", "r²SCAN+U single point with independent-particle optics (36 atoms, 120 k-points, 60-point k-mesh for the optics, 250 bands, k·p interpolation between the k-points, spin-polarised): 87 s on 16 vCPUs (AMD EPYC).", "r²SCAN+U single point with independent-particle optics (36 atoms, 120 k-points, 1 k-point for the optics, 72 empty bands, spin-polarised): 6.3 min on 16 vCPUs (Intel Xeon).", "Together these used 2.4 vCPU-hours."]}}